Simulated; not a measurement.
{"film": "amorphous InGaZnO₄ (cooled at 3 K/ps)", "defect": "one added H", "method": "Plane-wave PAW DFT in VASP 6.6.1, with the potentials In_d, Ga_d_GW, Zn, O and H, at 450 eV, in a periodic amorphous cell of about 72 metal atoms, made self-consistent at the one k-point (¼, ¼, ¼). Each run begins with a rough one in PBEsol, which in a charged cell gives a BRMIX warning, as it starts from neutral atoms. Every run is a single point at a structure that r²SCAN relaxed in our DFT code, in a cell that a learned potential had quenched. A defect's structure is a minimum from a search about one site. It needn't be the lowest there, nor its charge the stable one. The cell has one defect for about 100 O, and a uniform background cancels any charge. Its O are matched to the perfect film's by the least movement, which also names any vacant site, and a distance from the defect is from the nearest of that site and its H. r²SCAN and LAK are meta-GGAs, and HSE06 is a screened hybrid. A quadrupole coupling, as NMR sees it, is C_Q = eQV_zz/h, where V_zz is the largest principal value in size of the electric field gradient at the nucleus, with the atoms at rest and no spin. η is that tensor's asymmetry, from 0 to 1, and near 1 the sign of C_Q means little. Q is 2.85783 for ²H, −25.58 for ¹⁷O, 772 for ¹¹⁵In, 107 for ⁷¹Ga and 122 for ⁶⁷Zn, in mb (Pyykkö, Mol. Phys. 116, 1328, 2018), the last good to 8%. The cores are frozen, so their polarisation is left out. The atoms described are any H, any hydroxyl's O, the nearest metal to any H on metal and, where electrons are trapped, the nearby metal or pair of metals whose spheres gain most s electrons in r²SCAN. Beside an H, those must also match the metals that hold the electrons in our DFT code. If that leaves no O or no metal, the most changed one is added, which is that within 4 Å whose 1s level the defect moves most, up or down. In, Ga and Zn count as bonded to O within 2.65, 2.35 and 2.5 Å, and to H within 2.45, 2.2 and 2.25, and H to O within 1.3.", "film's_making": "The film is modelled by 8 cubic, periodic and stoichiometric cells of 168 atoms, with no surface and no hydrogen of their own. A learned potential cooled each from a melt, at 3 K/ps from 1,900 to 700 K, at no pressure. r²SCAN relaxed the cells to zero pressure, though a cube keeps a shear stress of about 1 GPa, and aged them: it put a vacancy (neutral, and +2) or a proton at each O, or a hydride beside each metal atom, relaxed, undid that and relaxed again, and kept any form that was over 0.04 eV lower with no O–O or metal–metal bond. A wider search can still find lower ones. A sputtered or ALD film isn't made so, and its structure may differ.", "known_errors": "Against PySCF's r²SCAN with all electrons in 11 small molecules, the gradients at In, Ga and Zn were on average 10 to 12% too small with the usual potentials, and 2 to 4% with semicore ones, which free the next s and p shells. With either they were about 4% too small at O, and 3% too large at H. In four cells of amorphous InGaZnO₄, semicore potentials raised In's by 10%, Ga's by 9% and Zn's by 4%. No value here is corrected for that. In five defects' cells with the usual potentials, a cutoff of 600 eV or four k-points moved an element's in r²SCAN by under 1% on average. No larger cell was tried, and no second code has repeated a film.", "lab_check": "Against seven measured couplings of Zn, Ga and O in crystalline oxides and hydroxides, r²SCAN's median miss was 20%, which misses our bar of 15%, LAK's 20% and HSE06's 18%. r²SCAN's were 20 to 26% too small at three Ga, 43% at the one Zn, and up to 17% too large at three O. With semicore potentials, which we tried afterwards, its median miss was 18%. We found none at In or H, or in a film.", "series": "Quadrupole couplings: added H atoms in amorphous InGaZnO₄ (cooled at 3 K/ps)", "cell": {"name": "cell 8, site 120", "atoms_with_no_defect": "In24 Ga24 Zn24 O96", "side_Å": 12.8, "film's_density_g/cm³": 5.88}, "charge": "+1", "hydrogen_is": "a hydroxyl", "atoms_within_4_Å_of_the_defect_or_described_below,_by_their_numbers_in_this_cell,_xyz_in_Å": "H 168: 0.00 0.00 0.00; O 97: -0.78 -0.51 -0.26; Ga 25: -0.86 -2.23 0.81; O 123: 1.01 2.12 -1.19; Zn 62: -0.39 1.41 -2.22; Zn 63: 1.63 -0.04 2.21; O 163: 0.09 -1.46 2.38; In 13: -2.73 0.39 0.46; Zn 65: -0.14 -1.95 -2.04; O 160: 2.75 -0.54 0.71; O 74: 0.56 -2.86 -0.22; O 87: 0.70 1.79 2.24; O 104: -2.11 1.93 -1.08; Zn 58: 2.34 -2.03 -0.53; O 158: -2.04 0.97 2.31; O 102: -0.21 -0.29 -3.22; In 15: 0.85 3.12 0.64; O 148: -2.58 -1.57 1.49; Ga 24: -1.57 -0.73 3.01; O 159: 1.82 -1.98 -2.46; O 81: -1.88 -2.83 -1.57; O 120: -3.69 -0.25 -1.29", "nuclei": [{"nucleus": "²H of atom 168", "is": "a hydroxyl's H", "neighbours_(and_how_many_O_each_metal_has)": "nearest O at 0.968 and 2.64 Å; its O has Ga at 2.03 Å (5 O), In at 2.26 Å (6 O), Zn at 2.38 Å (5 O)", "C_Q_MHz": {"r²SCAN": 0.299, "LAK": 0.3, "HSE06": 0.301}, "η": {"r²SCAN": 0.02, "LAK": 0.03, "HSE06": 0.02}}, {"nucleus": "¹⁷O of atom 97", "is": "a hydroxyl's O", "neighbours_(and_how_many_O_each_metal_has)": "Ga at 2.03 Å (5 O), In at 2.26 Å (6 O), Zn at 2.38 Å (5 O); H at 0.968 Å", "from_the_defect_Å": 0.97, "in_the_perfect_film": "Ga at 1.89 Å (5 O), Zn at 1.95 Å (4 O), In at 2.16 Å (6 O)", "moved_from_there_Å": 0.15, "in_the_perfect_film_in_r²SCAN": {"C_Q_MHz": 4.06, "η": 0.95}, "C_Q_MHz": {"r²SCAN": -7.16, "LAK": -7.45, "HSE06": -7.15}, "η": {"r²SCAN": 0.18, "LAK": 0.16, "HSE06": 0.19}}, {"nucleus": "¹¹⁵In of atom 13", "is": "the most changed metal within 4 Å", "neighbours": "O at 2.06, 2.09, 2.22, 2.23, 2.26 and 2.26 Å; nearest metal Ga at 3.02 Å", "from_the_defect_Å": 2.8, "in_the_perfect_film": "O at 2.09, 2.14, 2.16, 2.21, 2.22 and 2.22 Å; nearest metal Ga at 3.00 Å", "moved_from_there_Å": 0.07, "in_the_perfect_film_in_r²SCAN": {"C_Q_MHz": -156, "η": 0.85}, "C_Q_MHz": {"r²SCAN": -277, "LAK": -276, "HSE06": -293}, "η": {"r²SCAN": 0.28, "LAK": 0.28, "HSE06": 0.27}}], "other_atoms_within_4_Å": {"columns": "the atom (and its neighbours), its distance from the defect in Å, C_Q in MHz in the perfect film in r²SCAN, the same here in r²SCAN, LAK and HSE06, and η here in r²SCAN", "rows": ["Ga 25 (5 O) 2.52 25.5 26.2 26.4 27.0 0.57", "O 123 (In2Zn) 2.64 5.16 4.77 4.27 5.08 0.40", "Zn 62 (4 O) 2.65 30.9 -24.1 -24.4 -25.0 0.27", "Zn 63 (4 O) 2.75 -15.7 -18.5 -18.8 -19.4 0.52", "O 163 (InGa2Zn) 2.79 -1.73 -1.75 -1.81 -1.76 0.65", "Zn 65 (5 O, was 4 O) 2.82 34.3 32.7 33.6 33.0 0.36", "O 160 (GaZn2) 2.89 5.70 5.69 5.23 5.91 0.24", "O 74 (GaZn3) 2.92 1.92 2.64 2.49 2.81 0.59", "O 87 (In2GaZn) 2.95 3.89 4.22 3.96 4.37 0.37", "O 104 (InGaZn2) 3.06 -2.64 -2.91 -2.81 -2.95 0.73", "Zn 58 (4 O) 3.14 -12.4 -11.0 -11.2 -11.7 0.67", "O 158 (InGa2) 3.23 3.81 4.13 3.80 4.36 0.51", "O 102 (In2Zn2) 3.24 1.69 1.31 -1.18 1.46 0.93", "In 15 (5 O) 3.30 151 139 137 147 0.87", "O 148 (In2Ga2) 3.37 -1.95 -1.90 -1.84 -1.96 0.67", "Ga 24 (5 O) 3.47 4.3 4.6 4.6 4.7 0.84", "O 159 (InZn3) 3.65 -1.77 -1.76 -1.65 -1.85 0.61", "O 81 (GaZn2) 3.74 4.89 3.75 3.40 3.93 0.31", "O 120 (InGaZn2) 3.92 2.66 2.94 2.77 3.04 0.78"]}, "run_times": ["r²SCAN ground state, with core levels and field gradients, in VASP, 2 runs (168 to 169 atoms): 615 to 799 s each on 16 vCPUs (AMD EPYC, Intel Xeon).", "LAK ground state, with core levels and field gradients, in VASP (169 atoms): 933 s on 16 vCPUs (Intel Xeon).", "HSE06 ground state, with core levels and field gradients, in VASP (169 atoms): 2,667 s on 16 vCPUs (AMD EPYC)."]}